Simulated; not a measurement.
{"material": "amorphous Y₀.₈Hf₀.₂O₀.₉₇N₀.₄₂ on GaN", "family": "amorphous insulators on GaN and silicon carbide", "design": {"channel": "GaN", "host": "Y", "guest": "Hf", "share": 0.2, "nitrogen": 0.3}, "what": "one periodic stack of amorphous Y₀.₈Hf₀.₂O₀.₉₇N₀.₄₂ and GaN(0001), with two interfaces", "formula": "Ga120Hf9Y36H18N142O48", "method": "Quenched from the melt with the learned potential PET-MAD, and partly relaxed in r²SCAN with the channel's inner planes held. The barriers use this stack's line-up, HSE06 edges for the channel, and dielectric-dependent PBE0 edges for the vibrating glass. The channel is two mirrored halves, whose backs are capped with hydrogen and face each other across a gap.", "check_against_measurements": {"summary": "Barriers for holes were compared with 18 photoemission values from three groups, mostly of simple oxides on GaN. A change of insulator within one group's values was 0.63 eV off, against 1.03 eV for predicting no change, but among the metal oxides alone it was hardly better than predicting no change. Barriers for electrons failed the same check (1.6 eV off, no better than no change), and oxynitrides, the interface's own dipole and the other properties are unchecked.", "properties": {"barrier for holes": {"bar": "missed, with an error in a change of 0.63 eV, where 0.5 was allowed and predicting no change gives 1.03", "least_change_taken_as_resolved": "0.65 eV"}}, "failed": {"barrier for electrons": "an error in a change of 1.63 eV, against a bar of 0.50 and 1.60 for predicting no change"}}, "known_limit": "Against 12 measured cases on GaN and SiC, ten of this method's conduction edges were within about 0.8 eV, as often high as low. MgO's was about 3 eV too low, and that of an oxide of Al and Ti 1.5 eV too high. So a change in the barrier for electrons between insulators was no better than predicting none.", "caveats": ["By our own rule, a cell is partly crystallised if its cations' strongest Bragg peak is over half a perfect crystal's. Glassy ones have 0.15 to 0.4 of it, and some lie between.", "The hybrid's gaps of these glasses can miss those of real films by about 2 eV either way. Silica's is 9.9 eV against a measured 8.9 (Afanas'ev and Stesmans, 2000), and MgO's barriers on GaN are 2.3 eV for holes and 0.1 for electrons, against a measured 1.2 and 2.8 (Supardan and colleagues, 2019)."], "quench_ps": 13.8, "partly_crystallised": false, "strongest_bragg_peak_of_the_cations": 0.374, "barriers_ev": {"electrons": 0.987, "holes": -0.188}, "r2scan_gap_at_one_k_point_ev": 1.749, "largest_force_left_ev_angstrom": 0.089, "structure_from_learned_potential": {"lattice_angstrom": [[9.567, 5.524, 0.0], [-9.567, 5.524, 0.0], [0.0, 0.0, 48.0]], "sites_fractional": [["Ga", 0.0062, 0.506, 0.5822], ["Ga", 0.1681, 0.8396, 0.5895], ["Ga", 0.9856, 0.9894, 0.5875], ["Ga", 0.1635, 0.3259, 0.5749], ["Ga", 0.3262, 0.6608, 0.5832], ["Ga", 0.3354, 0.1805, 0.5855], ["Ga", 0.5065, 0.5133, 0.5868], ["Ga", 0.663, 0.8444, 0.5846], ["Ga", 0.517, 0.9937, 0.5871], ["Ga", 0.6624, 0.3268, 0.5859], ["Ga", 0.8287, 0.6578, 0.5846], ["Ga", 0.8382, 0.1723, 0.5825], ["N", 0.169, 0.6767, 0.5708], ["N", 0.3433, 0.0079, 0.5762], ["N", 0.1573, 0.1543, 0.5705], ["N", 0.3314, 0.496, 0.5706], ["N", 0.491, 0.8241, 0.5695], ["N", 0.504, 0.3427, 0.5721], ["N", 0.6715, 0.6775, 0.5716], ["N", 0.8326, 0.0026, 0.5704], ["N", 0.6671, 0.1651, 0.5711], ["N", 0.831, 0.4924, 0.571], ["N", 0.9988, 0.8303, 0.5729], ["N", 0.0032, 0.3381, 0.5686], ["Ga", 0.1675, 0.6694, 0.5304], ["Ga", 0.3348, 0.0001, 0.5326], ["Ga", 0.1651, 0.1616, 0.5295], ["Ga", 0.3359, 0.502, 0.5294], ["Ga", 0.4994, 0.8329, 0.5297], ["Ga", 0.5011, 0.335, 0.5312], ["Ga", 0.6678, 0.6686, 0.5309], ["Ga", 0.8338, 0.9996, 0.5302], ["Ga", 0.6657, 0.1663, 0.5305], ["Ga", 0.8322, 0.4988, 0.5304], ["Ga", 0.0003, 0.8327, 0.5317], ["Ga", 0.9983, 0.3339, 0.5284], ["N", 0.0, 0.5, 0.5171], ["N", 0.1667, 0.8333, 0.5171], ["N", 0.0, 0.0, 0.5171], ["N", 0.1667, 0.3333, 0.5171], ["N", 0.3333, 0.6667, 0.5171], ["N", 0.3333, 0.1667, 0.5171], ["N", 0.5, 0.5, 0.5171], ["N", 0.6667, 0.8333, 0.5171], ["N", 0.5, 0.0, 0.5171], ["N", 0.6667, 0.3333, 0.5171], ["N", 0.8333, 0.6667, 0.5171], ["N", 0.8333, 0.1667, 0.5171], ["Ga", 0.0, 0.5, 0.4763], ["Ga", 0.1667, 0.8333, 0.4763], ["Ga", 0.0, 0.0, 0.4763], ["Ga", 0.1667, 0.3333, 0.4763], ["Ga", 0.3333, 0.6667, 0.4763], ["Ga", 0.3333, 0.1667, 0.4763], ["Ga", 0.5, 0.5, 0.4763], ["Ga", 0.6667, 0.8333, 0.4763], ["Ga", 0.5, 0.0, 0.4763], ["Ga", 0.6667, 0.3333, 0.4763], ["Ga", 0.8333, 0.6667, 0.4763], ["Ga", 0.8333, 0.1667, 0.4763], ["N", 0.1667, 0.6667, 0.463], ["N", 0.3333, 1.0, 0.463], ["N", 0.1667, 0.1667, 0.463], ["N", 0.3333, 0.5, 0.463], ["N", 0.5, 0.8333, 0.463], ["N", 0.5, 0.3333, 0.463], ["N", 0.6667, 0.6667, 0.463], ["N", 0.8333, 1.0, 0.463], ["N", 0.6667, 0.1667, 0.463], ["N", 0.8333, 0.5, 0.463], ["N", 0.0, 0.8333, 0.463], ["N", 1.0, 0.3333, 0.463], ["Ga", 0.1667, 0.6667, 0.4222], ["Ga", 0.3333, 1.0, 0.4222], ["Ga", 0.1667, 0.1667, 0.4222], ["Ga", 0.3333, 0.5, 0.4222], ["Ga", 0.5, 0.8333, 0.4222], ["Ga", 0.5, 0.3333, 0.4222], ["Ga", 0.6667, 0.6667, 0.4222], ["Ga", 0.8333, 1.0, 0.4222], ["Ga", 0.6667, 0.1667, 0.4222], ["Ga", 0.8333, 0.5, 0.4222], ["Ga", 0.0, 0.8333, 0.4222], ["Ga", 1.0, 0.3333, 0.4222], ["N", 0.0, 0.5, 0.4089], ["N", 0.1667, 0.8333, 0.4089], ["N", 0.0, 0.0, 0.4089], ["N", 0.1667, 0.3333, 0.4089], ["N", 0.3333, 0.6667, 0.4089], ["N", 0.3333, 0.1667, 0.4089], ["N", 0.5, 0.5, 0.4089], ["N", 0.6667, 0.8333, 0.4089], ["N", 0.5, 0.0, 0.4089], ["N", 0.6667, 0.3333, 0.4089], ["N", 0.8333, 0.6667, 0.4089], ["N", 0.8333, 0.1667, 0.4089], ["Ga", 0.0, 0.5, 0.3681], ["Ga", 0.1667, 0.8333, 0.3681], ["Ga", 0.0, 0.0, 0.3681], ["Ga", 0.1667, 0.3333, 0.3681], ["Ga", 0.3333, 0.6667, 0.3681], ["Ga", 0.3333, 0.1667, 0.3681], ["Ga", 0.5, 0.5, 0.3681], ["Ga", 0.6667, 0.8333, 0.3681], ["Ga", 0.5, 0.0, 0.3681], ["Ga", 0.6667, 0.3333, 0.3681], ["Ga", 0.8333, 0.6667, 0.3681], ["Ga", 0.8333, 0.1667, 0.3681], ["N", 0.1667, 0.6667, 0.3548], ["N", 0.3333, 1.0, 0.3548], ["N", 0.1667, 0.1667, 0.3548], ["N", 0.3333, 0.5, 0.3548], ["N", 0.5, 0.8333, 0.3548], ["N", 0.5, 0.3333, 0.3548], ["N", 0.6667, 0.6667, 0.3548], ["N", 0.8333, 1.0, 0.3548], ["N", 0.6667, 0.1667, 0.3548], ["N", 0.8333, 0.5, 0.3548], ["N", 0.0, 0.8333, 0.3548], ["N", 1.0, 0.3333, 0.3548], ["H", 0.3333, 1.0, 0.3335], ["H", 0.1667, 0.1667, 0.3335], ["H", 0.3333, 0.5, 0.3335], ["H", 0.5, 0.8333, 0.3335], ["H", 0.6667, 0.6667, 0.3335], ["H", 0.6667, 0.1667, 0.3335], ["H", 0.8333, 0.5, 0.3335], ["H", 0.0, 0.8333, 0.3335], ["H", 1.0, 0.3333, 0.3335], ["Ga", 0.0025, 0.5007, 0.0081], ["Ga", 0.1438, 0.8198, 0.9989], ["Ga", 0.9952, 0.0037, 0.9994], ["Ga", 0.1723, 0.3369, 0.9979], ["Ga", 0.3364, 0.6659, 0.9975], ["Ga", 0.3269, 0.1611, 0.9979], ["Ga", 0.5207, 0.5152, 0.9992], ["Ga", 0.6671, 0.8383, 0.0018], ["Ga", 0.4956, 0.996, 0.9987], ["Ga", 0.6674, 0.3331, 0.9996], ["Ga", 0.8538, 0.6801, 0.0004], ["Ga", 0.8275, 0.1673, 0.0035], ["N", 0.1702, 0.668, 0.013], ["N", 0.323, 0.991, 0.0109], ["N", 0.1665, 0.1703, 0.0124], ["N", 0.3412, 0.5018, 0.0113], ["N", 0.4952, 0.831, 0.0137], ["N", 0.4983, 0.3323, 0.0113], ["N", 0.6824, 0.6772, 0.0145], ["N", 0.8324, 0.0047, 0.015], ["N", 0.6596, 0.1659, 0.0142], ["N", 0.8343, 0.5019, 0.0135], ["N", 0.0026, 0.8469, 0.0165], ["N", 0.004, 0.3342, 0.0139], ["Ga", 0.1703, 0.67, 0.0547], ["Ga", 0.3318, 0.999, 0.0528], ["Ga", 0.1666, 0.1666, 0.0533], ["Ga", 0.3347, 0.5003, 0.053], ["Ga", 0.4993, 0.8332, 0.0539], ["Ga", 0.4988, 0.3328, 0.053], ["Ga", 0.6688, 0.6682, 0.0545], ["Ga", 0.8337, 0.9994, 0.0548], ["Ga", 0.6646, 0.166, 0.0545], ["Ga", 0.8311, 0.5003, 0.0551], ["Ga", 0.0005, 0.8354, 0.0555], ["Ga", 0.0013, 0.3316, 0.0553], ["N", 0.0, 0.5, 0.0674], ["N", 0.1667, 0.8333, 0.0674], ["N", 0.0, 0.0, 0.0674], ["N", 0.1667, 0.3333, 0.0674], ["N", 0.3333, 0.6667, 0.0674], ["N", 0.3333, 0.1667, 0.0674], ["N", 0.5, 0.5, 0.0674], ["N", 0.6667, 0.8333, 0.0674], ["N", 0.5, 0.0, 0.0674], ["N", 0.6667, 0.3333, 0.0674], ["N", 0.8333, 0.6667, 0.0674], ["N", 0.8333, 0.1667, 0.0674], ["Ga", 0.0, 0.5, 0.1082], ["Ga", 0.1667, 0.8333, 0.1082], ["Ga", 0.0, 0.0, 0.1082], ["Ga", 0.1667, 0.3333, 0.1082], ["Ga", 0.3333, 0.6667, 0.1082], ["Ga", 0.3333, 0.1667, 0.1082], ["Ga", 0.5, 0.5, 0.1082], ["Ga", 0.6667, 0.8333, 0.1082], ["Ga", 0.5, 0.0, 0.1082], ["Ga", 0.6667, 0.3333, 0.1082], ["Ga", 0.8333, 0.6667, 0.1082], ["Ga", 0.8333, 0.1667, 0.1082], ["N", 0.1667, 0.6667, 0.1216], ["N", 0.3333, 1.0, 0.1216], ["N", 0.1667, 0.1667, 0.1216], ["N", 0.3333, 0.5, 0.1216], ["N", 0.5, 0.8333, 0.1216], ["N", 0.5, 0.3333, 0.1216], ["N", 0.6667, 0.6667, 0.1216], ["N", 0.8333, 1.0, 0.1216], ["N", 0.6667, 0.1667, 0.1216], ["N", 0.8333, 0.5, 0.1216], ["N", 0.0, 0.8333, 0.1216], ["N", 1.0, 0.3333, 0.1216], ["Ga", 0.1667, 0.6667, 0.1623], ["Ga", 0.3333, 1.0, 0.1623], ["Ga", 0.1667, 0.1667, 0.1623], ["Ga", 0.3333, 0.5, 0.1623], ["Ga", 0.5, 0.8333, 0.1623], ["Ga", 0.5, 0.3333, 0.1623], ["Ga", 0.6667, 0.6667, 0.1623], ["Ga", 0.8333, 1.0, 0.1623], ["Ga", 0.6667, 0.1667, 0.1623], ["Ga", 0.8333, 0.5, 0.1623], ["Ga", 0.0, 0.8333, 0.1623], ["Ga", 1.0, 0.3333, 0.1623], ["N", 0.0, 0.5, 0.1757], ["N", 0.1667, 0.8333, 0.1757], ["N", 0.0, 0.0, 0.1757], ["N", 0.1667, 0.3333, 0.1757], ["N", 0.3333, 0.6667, 0.1757], ["N", 0.3333, 0.1667, 0.1757], ["N", 0.5, 0.5, 0.1757], ["N", 0.6667, 0.8333, 0.1757], ["N", 0.5, 0.0, 0.1757], ["N", 0.6667, 0.3333, 0.1757], ["N", 0.8333, 0.6667, 0.1757], ["N", 0.8333, 0.1667, 0.1757], ["Ga", 0.0, 0.5, 0.2164], ["Ga", 0.1667, 0.8333, 0.2164], ["Ga", 0.0, 0.0, 0.2164], ["Ga", 0.1667, 0.3333, 0.2164], ["Ga", 0.3333, 0.6667, 0.2164], ["Ga", 0.3333, 0.1667, 0.2164], ["Ga", 0.5, 0.5, 0.2164], ["Ga", 0.6667, 0.8333, 0.2164], ["Ga", 0.5, 0.0, 0.2164], ["Ga", 0.6667, 0.3333, 0.2164], ["Ga", 0.8333, 0.6667, 0.2164], ["Ga", 0.8333, 0.1667, 0.2164], ["N", 0.1667, 0.6667, 0.2298], ["N", 0.3333, 1.0, 0.2298], ["N", 0.1667, 0.1667, 0.2298], ["N", 0.3333, 0.5, 0.2298], ["N", 0.5, 0.8333, 0.2298], ["N", 0.5, 0.3333, 0.2298], ["N", 0.6667, 0.6667, 0.2298], ["N", 0.8333, 1.0, 0.2298], ["N", 0.6667, 0.1667, 0.2298], ["N", 0.8333, 0.5, 0.2298], ["N", 0.0, 0.8333, 0.2298], ["N", 1.0, 0.3333, 0.2298], ["H", 0.3333, 1.0, 0.251], ["H", 0.1667, 0.1667, 0.251], ["H", 0.3333, 0.5, 0.251], ["H", 0.5, 0.8333, 0.251], ["H", 0.6667, 0.6667, 0.251], ["H", 0.6667, 0.1667, 0.251], ["H", 0.8333, 0.5, 0.251], ["H", 0.0, 0.8333, 0.251], ["H", 1.0, 0.3333, 0.251], ["Y", 0.1358, 0.9585, 0.9387], ["Y", 0.1348, 0.5599, 0.8238], ["O", 0.6459, 0.2945, 0.6248], ["O", 0.6969, 0.3489, 0.6771], ["Y", 0.6008, 0.5864, 0.8865], ["O", 0.1868, 0.7911, 0.732], ["O", 0.6128, 0.3926, 0.7292], ["O", 0.816, 0.7229, 0.8512], ["Y", 0.6582, 0.1562, 0.9336], ["Y", 0.8387, 0.8516, 0.7095], ["Y", 0.9247, 0.3539, 0.8763], ["O", 0.0156, 0.4642, 0.9172], ["Y", 0.8756, 0.3759, 0.7737], ["Hf", 0.8009, 0.0385, 0.7623], ["Y", 0.6769, 0.5518, 0.7625], ["N", 0.9666, 0.0715, 0.7356], ["N", 0.6758, 0.8424, 0.7434], ["N", 0.1263, 0.9204, 0.7813], ["Y", 0.8688, 0.3723, 0.645], ["O", 0.9389, 0.0289, 0.7923], ["O", 0.1244, 0.2323, 0.6671], ["O", 0.6004, 0.5502, 0.964], ["O", 0.5052, 0.0902, 0.7863], ["O", 0.7644, 0.9874, 0.8486], ["Y", 0.3986, 0.3632, 0.7174], ["O", 0.7006, 0.4056, 0.7884], ["N", 0.0723, 0.4074, 0.7904], ["N", 0.664, 0.7982, 0.9063], ["Y", 0.4914, 0.3545, 0.941], ["N", 0.974, 0.9989, 0.96], ["Y", 0.24, 0.5063, 0.9238], ["O", 0.9635, 0.93, 0.9039], ["Y", 0.2452, 0.4653, 0.7632], ["Y", 0.5632, 0.1344, 0.6659], ["O", 0.6365, 0.9098, 0.7961], ["N", 0.1553, 0.8379, 0.6298], ["N", 0.0218, 0.5653, 0.6754], ["N", 0.6359, 0.6509, 0.7988], ["N", 0.859, 0.1508, 0.908], ["Y", 0.9999, 0.2279, 0.7018], ["O", 0.9803, 0.5205, 0.7387], ["Y", 0.2555, 0.9779, 0.7065], ["Hf", 0.9665, 0.1657, 0.944], ["Hf", 0.8139, 0.9693, 0.8882], ["N", 0.5476, 0.4301, 0.8487], ["N", 0.3043, 0.1483, 0.7375], ["O", 0.804, 0.6014, 0.622], ["Y", 0.5512, 0.1797, 0.7451], ["N", 0.414, 0.0274, 0.8439], ["O", 0.3251, 0.6504, 0.9591], ["Y", 0.5221, 0.8493, 0.7108], ["Y", 0.9645, 0.7358, 0.8828], ["O", 0.1894, 0.4063, 0.7197], ["O", 0.7752, 0.6497, 0.6813], ["Y", 0.4299, 0.4571, 0.8144], ["O", 0.4331, 0.4374, 0.6756], ["N", 0.6988, 0.8872, 0.677], ["O", 0.6924, 0.346, 0.9612], ["O", 0.303, 0.2472, 0.6197], ["Y", 0.1723, 0.0785, 0.6484], ["Y", 0.6336, 0.0751, 0.8227], ["Hf", 0.0348, 0.2399, 0.8124], ["Y", 0.5274, 0.2357, 0.8677], ["O", 0.176, 0.864, 0.9026], ["N", 0.5112, 0.5595, 0.6243], ["O", 0.8288, 0.183, 0.7986], ["O", 0.4962, 0.0344, 0.7097], ["O", 0.8813, 0.2105, 0.6195], ["N", 0.6214, 0.9428, 0.6189], ["Y", 0.7837, 0.7718, 0.942], ["Y", 0.3498, 0.873, 0.8809], ["O", 0.3445, 0.6904, 0.8986], ["O", 0.8729, 0.7024, 0.7403], ["N", 0.946, 0.9674, 0.627], ["N", 0.3443, 0.7361, 0.6769], ["N", 0.9991, 0.7321, 0.9664], ["Y", 0.294, 0.4172, 0.6421], ["Y", 0.8867, 0.5244, 0.9414], ["O", 0.041, 0.514, 0.6198], ["O", 0.5723, 0.2702, 0.9107], ["O", 0.373, 0.6887, 0.7445], ["O", 0.3149, 0.1518, 0.9588], ["Hf", 0.0437, 0.7331, 0.7619], ["N", 0.7917, 0.6037, 0.9117], ["Y", 0.619, 0.4722, 0.6495], ["O", 0.3535, 0.6091, 0.803], ["Hf", 0.1793, 0.6792, 0.6457], ["O", 0.8285, 0.1851, 0.9654], ["O", 0.507, 0.9951, 0.9609], ["O", 0.7639, 0.1856, 0.7443], ["Hf", 0.5295, 0.7316, 0.7751], ["O", 0.3115, 0.6369, 0.6222], ["Y", 0.502, 0.8193, 0.9337], ["Y", 0.5171, 0.7458, 0.646], ["O", 0.8268, 0.1873, 0.6722], ["O", 0.4562, 0.4956, 0.7577], ["Y", 0.7735, 0.5116, 0.8301], ["O", 0.0501, 0.9246, 0.6853], ["N", 0.225, 0.2483, 0.7948], ["O", 0.53, 0.9908, 0.9041], ["O", 0.1453, 0.3311, 0.9586], ["Hf", 0.1267, 0.0897, 0.7633], ["Y", 0.7916, 0.8517, 0.819], ["Y", 0.1811, 0.6106, 0.7107], ["O", 0.6576, 0.8383, 0.9643], ["Hf", 0.8102, 0.0328, 0.6435], ["O", 0.9777, 0.5686, 0.856], ["Y", 0.8352, 0.519, 0.7049], ["Y", 0.3227, 0.0629, 0.8057], ["N", 0.0812, 0.3603, 0.8473], ["Y", 0.935, 0.7727, 0.6484], ["O", 0.413, 0.4544, 0.9126], ["O", 0.3631, 0.1115, 0.6702], ["O", 0.9844, 0.6046, 0.7961], ["O", 0.7274, 0.2876, 0.8494]]}, "structure_after_r2scan": {"lattice_angstrom": [[9.567, 5.524, 0.0], [-9.567, 5.524, 0.0], [0.0, 0.0, 48.0]], "sites_fractional": [["Ga", 0.0065, 0.5049, 0.5824], ["Ga", 0.1682, 0.8382, 0.5897], ["Ga", 0.9856, 0.989, 0.5877], ["Ga", 0.1639, 0.3254, 0.5758], ["Ga", 0.3266, 0.6602, 0.5832], ["Ga", 0.3345, 0.1797, 0.5857], ["Ga", 0.5064, 0.5126, 0.587], ["Ga", 0.6628, 0.8431, 0.5849], ["Ga", 0.5177, 0.9929, 0.5872], ["Ga", 0.6621, 0.3259, 0.5861], ["Ga", 0.8288, 0.6573, 0.5848], ["Ga", 0.8384, 0.1717, 0.5825], ["N", 0.169, 0.6755, 0.5708], ["N", 0.3434, 0.0075, 0.5762], ["N", 0.1574, 0.154, 0.5705], ["N", 0.3315, 0.4955, 0.5706], ["N", 0.4912, 0.8237, 0.5694], ["N", 0.5037, 0.3415, 0.5722], ["N", 0.6718, 0.6766, 0.5716], ["N", 0.8325, 0.0019, 0.5704], ["N", 0.6671, 0.1645, 0.5711], ["N", 0.8311, 0.4916, 0.5712], ["N", 0.9988, 0.8295, 0.573], ["N", 0.0037, 0.3375, 0.5688], ["Ga", 0.1675, 0.6694, 0.5306], ["Ga", 0.335, 0.0002, 0.5329], ["Ga", 0.165, 0.1617, 0.5298], ["Ga", 0.3356, 0.5017, 0.5297], ["Ga", 0.4994, 0.8329, 0.5298], ["Ga", 0.5011, 0.335, 0.5314], ["Ga", 0.668, 0.6689, 0.5312], ["Ga", 0.8337, 0.9995, 0.5304], ["Ga", 0.6657, 0.1662, 0.5307], ["Ga", 0.8322, 0.4987, 0.5307], ["Ga", 0.0002, 0.8327, 0.532], ["Ga", 0.9988, 0.334, 0.5287], ["N", 0.0, 0.5, 0.5171], ["N", 0.1667, 0.8333, 0.5171], ["N", 0.0, 0.0, 0.5171], ["N", 0.1667, 0.3333, 0.5171], ["N", 0.3333, 0.6667, 0.5171], ["N", 0.3333, 0.1667, 0.5171], ["N", 0.5, 0.5, 0.5171], ["N", 0.6667, 0.8333, 0.5171], ["N", 0.5, 0.0, 0.5171], ["N", 0.6667, 0.3333, 0.5171], ["N", 0.8333, 0.6667, 0.5171], ["N", 0.8333, 0.1667, 0.5171], ["Ga", 0.0, 0.5, 0.4763], ["Ga", 0.1667, 0.8333, 0.4763], ["Ga", 0.0, 0.0, 0.4763], ["Ga", 0.1667, 0.3333, 0.4763], ["Ga", 0.3333, 0.6667, 0.4763], ["Ga", 0.3333, 0.1667, 0.4763], ["Ga", 0.5, 0.5, 0.4763], ["Ga", 0.6667, 0.8333, 0.4763], ["Ga", 0.5, 0.0, 0.4763], ["Ga", 0.6667, 0.3333, 0.4763], ["Ga", 0.8333, 0.6667, 0.4763], ["Ga", 0.8333, 0.1667, 0.4763], ["N", 0.1667, 0.6667, 0.463], ["N", 0.3333, 1.0, 0.463], ["N", 0.1667, 0.1667, 0.463], ["N", 0.3333, 0.5, 0.463], ["N", 0.5, 0.8333, 0.463], ["N", 0.5, 0.3333, 0.463], ["N", 0.6667, 0.6667, 0.463], ["N", 0.8333, 1.0, 0.463], ["N", 0.6667, 0.1667, 0.463], ["N", 0.8333, 0.5, 0.463], ["N", 0.0, 0.8333, 0.463], ["N", 1.0, 0.3333, 0.463], ["Ga", 0.1667, 0.6667, 0.4222], ["Ga", 0.3333, 1.0, 0.4222], ["Ga", 0.1667, 0.1667, 0.4222], ["Ga", 0.3333, 0.5, 0.4222], ["Ga", 0.5, 0.8333, 0.4222], ["Ga", 0.5, 0.3333, 0.4222], ["Ga", 0.6667, 0.6667, 0.4222], ["Ga", 0.8333, 1.0, 0.4222], ["Ga", 0.6667, 0.1667, 0.4222], ["Ga", 0.8333, 0.5, 0.4222], ["Ga", 0.0, 0.8333, 0.4222], ["Ga", 1.0, 0.3333, 0.4222], ["N", 0.0, 0.5, 0.4089], ["N", 0.1667, 0.8333, 0.4089], ["N", 0.0, 0.0, 0.4089], ["N", 0.1667, 0.3333, 0.4089], ["N", 0.3333, 0.6667, 0.4089], ["N", 0.3333, 0.1667, 0.4089], ["N", 0.5, 0.5, 0.4089], ["N", 0.6667, 0.8333, 0.4089], ["N", 0.5, 0.0, 0.4089], ["N", 0.6667, 0.3333, 0.4089], ["N", 0.8333, 0.6667, 0.4089], ["N", 0.8333, 0.1667, 0.4089], ["Ga", 0.0, 0.5, 0.3681], ["Ga", 0.1667, 0.8333, 0.3681], ["Ga", 0.0, 0.0, 0.3681], ["Ga", 0.1667, 0.3333, 0.3681], ["Ga", 0.3333, 0.6667, 0.3681], ["Ga", 0.3333, 0.1667, 0.3681], ["Ga", 0.5, 0.5, 0.3681], ["Ga", 0.6667, 0.8333, 0.3681], ["Ga", 0.5, 0.0, 0.3681], ["Ga", 0.6667, 0.3333, 0.3681], ["Ga", 0.8333, 0.6667, 0.3681], ["Ga", 0.8333, 0.1667, 0.3681], ["N", 0.1667, 0.6667, 0.3548], ["N", 0.3333, 1.0, 0.3548], ["N", 0.1667, 0.1667, 0.3548], ["N", 0.3333, 0.5, 0.3548], ["N", 0.5, 0.8333, 0.3548], ["N", 0.5, 0.3333, 0.3548], ["N", 0.6667, 0.6667, 0.3548], ["N", 0.8333, 1.0, 0.3548], ["N", 0.6667, 0.1667, 0.3548], ["N", 0.8333, 0.5, 0.3548], ["N", 0.0, 0.8333, 0.3548], ["N", 1.0, 0.3333, 0.3548], ["H", 0.3333, 1.0, 0.3335], ["H", 0.1667, 0.1667, 0.3335], ["H", 0.3333, 0.5, 0.3335], ["H", 0.5, 0.8333, 0.3335], ["H", 0.6667, 0.6667, 0.3335], ["H", 0.6667, 0.1667, 0.3335], ["H", 0.8333, 0.5, 0.3335], ["H", 0.0, 0.8333, 0.3335], ["H", 1.0, 0.3333, 0.3335], ["Ga", 0.0022, 0.5005, 0.0073], ["Ga", 0.1433, 0.8189, 0.9986], ["Ga", 0.9943, 0.003, 0.9989], ["Ga", 0.1717, 0.336, 0.9978], ["Ga", 0.3362, 0.6659, 0.9973], ["Ga", 0.3259, 0.1602, 0.9978], ["Ga", 0.5206, 0.5148, 0.9989], ["Ga", 0.6664, 0.8376, 0.0016], ["Ga", 0.4956, 0.9956, 0.9985], ["Ga", 0.6671, 0.3326, 0.9994], ["Ga", 0.8535, 0.6788, 0.0001], ["Ga", 0.8272, 0.1667, 0.0031], ["N", 0.17, 0.6676, 0.013], ["N", 0.323, 0.9907, 0.0108], ["N", 0.1659, 0.1695, 0.0124], ["N", 0.3409, 0.5014, 0.0112], ["N", 0.4951, 0.8308, 0.0136], ["N", 0.4979, 0.3317, 0.0113], ["N", 0.6821, 0.6767, 0.0143], ["N", 0.8318, 0.0042, 0.0148], ["N", 0.6598, 0.1656, 0.0141], ["N", 0.834, 0.5012, 0.0135], ["N", 0.0023, 0.8461, 0.0163], ["N", 0.0037, 0.3341, 0.0136], ["Ga", 0.1702, 0.6698, 0.0544], ["Ga", 0.3316, 0.9987, 0.0525], ["Ga", 0.1664, 0.1665, 0.0531], ["Ga", 0.3346, 0.5002, 0.0528], ["Ga", 0.4992, 0.8332, 0.0538], ["Ga", 0.4987, 0.3327, 0.0528], ["Ga", 0.669, 0.6683, 0.0542], ["Ga", 0.8337, 0.9994, 0.0546], ["Ga", 0.6646, 0.1659, 0.0542], ["Ga", 0.8312, 0.5003, 0.0548], ["Ga", 0.0003, 0.8355, 0.0552], ["Ga", 0.0012, 0.3318, 0.0549], ["N", 0.0, 0.5, 0.0674], ["N", 0.1667, 0.8333, 0.0674], ["N", 0.0, 0.0, 0.0674], ["N", 0.1667, 0.3333, 0.0674], ["N", 0.3333, 0.6667, 0.0674], ["N", 0.3333, 0.1667, 0.0674], ["N", 0.5, 0.5, 0.0674], ["N", 0.6667, 0.8333, 0.0674], ["N", 0.5, 0.0, 0.0674], ["N", 0.6667, 0.3333, 0.0674], ["N", 0.8333, 0.6667, 0.0674], ["N", 0.8333, 0.1667, 0.0674], ["Ga", 0.0, 0.5, 0.1082], ["Ga", 0.1667, 0.8333, 0.1082], ["Ga", 0.0, 0.0, 0.1082], ["Ga", 0.1667, 0.3333, 0.1082], ["Ga", 0.3333, 0.6667, 0.1082], ["Ga", 0.3333, 0.1667, 0.1082], ["Ga", 0.5, 0.5, 0.1082], ["Ga", 0.6667, 0.8333, 0.1082], ["Ga", 0.5, 0.0, 0.1082], ["Ga", 0.6667, 0.3333, 0.1082], ["Ga", 0.8333, 0.6667, 0.1082], ["Ga", 0.8333, 0.1667, 0.1082], ["N", 0.1667, 0.6667, 0.1216], ["N", 0.3333, 1.0, 0.1216], ["N", 0.1667, 0.1667, 0.1216], ["N", 0.3333, 0.5, 0.1216], ["N", 0.5, 0.8333, 0.1216], ["N", 0.5, 0.3333, 0.1216], ["N", 0.6667, 0.6667, 0.1216], ["N", 0.8333, 1.0, 0.1216], ["N", 0.6667, 0.1667, 0.1216], ["N", 0.8333, 0.5, 0.1216], ["N", 0.0, 0.8333, 0.1216], ["N", 1.0, 0.3333, 0.1216], ["Ga", 0.1667, 0.6667, 0.1623], ["Ga", 0.3333, 1.0, 0.1623], ["Ga", 0.1667, 0.1667, 0.1623], ["Ga", 0.3333, 0.5, 0.1623], ["Ga", 0.5, 0.8333, 0.1623], ["Ga", 0.5, 0.3333, 0.1623], ["Ga", 0.6667, 0.6667, 0.1623], ["Ga", 0.8333, 1.0, 0.1623], ["Ga", 0.6667, 0.1667, 0.1623], ["Ga", 0.8333, 0.5, 0.1623], ["Ga", 0.0, 0.8333, 0.1623], ["Ga", 1.0, 0.3333, 0.1623], ["N", 0.0, 0.5, 0.1757], ["N", 0.1667, 0.8333, 0.1757], ["N", 0.0, 0.0, 0.1757], ["N", 0.1667, 0.3333, 0.1757], ["N", 0.3333, 0.6667, 0.1757], ["N", 0.3333, 0.1667, 0.1757], ["N", 0.5, 0.5, 0.1757], ["N", 0.6667, 0.8333, 0.1757], ["N", 0.5, 0.0, 0.1757], ["N", 0.6667, 0.3333, 0.1757], ["N", 0.8333, 0.6667, 0.1757], ["N", 0.8333, 0.1667, 0.1757], ["Ga", 0.0, 0.5, 0.2164], ["Ga", 0.1667, 0.8333, 0.2164], ["Ga", 0.0, 0.0, 0.2164], ["Ga", 0.1667, 0.3333, 0.2164], ["Ga", 0.3333, 0.6667, 0.2164], ["Ga", 0.3333, 0.1667, 0.2164], ["Ga", 0.5, 0.5, 0.2164], ["Ga", 0.6667, 0.8333, 0.2164], ["Ga", 0.5, 0.0, 0.2164], ["Ga", 0.6667, 0.3333, 0.2164], ["Ga", 0.8333, 0.6667, 0.2164], ["Ga", 0.8333, 0.1667, 0.2164], ["N", 0.1667, 0.6667, 0.2298], ["N", 0.3333, 1.0, 0.2298], ["N", 0.1667, 0.1667, 0.2298], ["N", 0.3333, 0.5, 0.2298], ["N", 0.5, 0.8333, 0.2298], ["N", 0.5, 0.3333, 0.2298], ["N", 0.6667, 0.6667, 0.2298], ["N", 0.8333, 1.0, 0.2298], ["N", 0.6667, 0.1667, 0.2298], ["N", 0.8333, 0.5, 0.2298], ["N", 0.0, 0.8333, 0.2298], ["N", 1.0, 0.3333, 0.2298], ["H", 0.3333, 1.0, 0.251], ["H", 0.1667, 0.1667, 0.251], ["H", 0.3333, 0.5, 0.251], ["H", 0.5, 0.8333, 0.251], ["H", 0.6667, 0.6667, 0.251], ["H", 0.6667, 0.1667, 0.251], ["H", 0.8333, 0.5, 0.251], ["H", 0.0, 0.8333, 0.251], ["H", 1.0, 0.3333, 0.251], ["Y", 0.1327, 0.9549, 0.9381], ["Y", 0.134, 0.5565, 0.8236], ["O", 0.6462, 0.2951, 0.6249], ["O", 0.6998, 0.3507, 0.6772], ["Y", 0.6011, 0.5824, 0.8863], ["O", 0.186, 0.7887, 0.7319], ["O", 0.6131, 0.3915, 0.7288], ["O", 0.8135, 0.7196, 0.8514], ["Y", 0.6566, 0.1545, 0.9331], ["Y", 0.8381, 0.849, 0.7095], ["Y", 0.9234, 0.351, 0.8759], ["O", 0.0135, 0.459, 0.9173], ["Y", 0.8747, 0.3733, 0.7736], ["Hf", 0.8014, 0.0361, 0.7623], ["Y", 0.6762, 0.5488, 0.7625], ["N", 0.9664, 0.0685, 0.7356], ["N", 0.675, 0.8412, 0.743], ["N", 0.1248, 0.9173, 0.7814], ["Y", 0.8693, 0.3725, 0.6452], ["O", 0.9387, 0.0263, 0.7922], ["O", 0.1243, 0.2342, 0.6675], ["O", 0.6001, 0.5476, 0.9639], ["O", 0.5066, 0.087, 0.7859], ["O", 0.7678, 0.9881, 0.8483], ["Y", 0.3985, 0.3613, 0.7174], ["O", 0.6976, 0.4007, 0.7881], ["N", 0.0709, 0.4039, 0.7905], ["N", 0.6644, 0.7965, 0.906], ["Y", 0.4898, 0.3514, 0.941], ["N", 0.9717, 0.9963, 0.9595], ["Y", 0.2395, 0.5046, 0.9238], ["O", 0.967, 0.9313, 0.9031], ["Y", 0.2448, 0.4607, 0.7635], ["Y", 0.5648, 0.1367, 0.6668], ["O", 0.6363, 0.9051, 0.796], ["N", 0.1568, 0.8367, 0.6298], ["N", 0.0228, 0.5656, 0.6754], ["N", 0.6349, 0.6465, 0.799], ["N", 0.856, 0.1461, 0.9078], ["Y", 0.9974, 0.2272, 0.7025], ["O", 0.9816, 0.5168, 0.7386], ["Y", 0.2573, 0.9765, 0.7068], ["Hf", 0.966, 0.1642, 0.9436], ["Hf", 0.815, 0.9666, 0.8878], ["N", 0.5461, 0.4252, 0.8488], ["N", 0.3061, 0.1469, 0.7378], ["O", 0.8067, 0.6033, 0.6221], ["Y", 0.5524, 0.1796, 0.7451], ["N", 0.4129, 0.0234, 0.8437], ["O", 0.324, 0.6502, 0.9591], ["Y", 0.5227, 0.849, 0.7108], ["Y", 0.9642, 0.7336, 0.8822], ["O", 0.1896, 0.4028, 0.72], ["O", 0.7783, 0.6489, 0.6813], ["Y", 0.4281, 0.4539, 0.8148], ["O", 0.4367, 0.4419, 0.6759], ["N", 0.6991, 0.8866, 0.6767], ["O", 0.6907, 0.3441, 0.9611], ["O", 0.2991, 0.2459, 0.6196], ["Y", 0.1718, 0.0801, 0.6494], ["Y", 0.634, 0.0721, 0.8224], ["Hf", 0.0332, 0.2368, 0.8123], ["Y", 0.527, 0.2319, 0.8676], ["O", 0.174, 0.8597, 0.9024], ["N", 0.5126, 0.5581, 0.6243], ["O", 0.8269, 0.1803, 0.798], ["O", 0.4962, 0.0338, 0.7096], ["O", 0.8789, 0.2086, 0.6194], ["N", 0.6226, 0.9397, 0.6187], ["Y", 0.7802, 0.7683, 0.9419], ["Y", 0.3466, 0.8684, 0.8805], ["O", 0.3438, 0.6877, 0.8987], ["O", 0.873, 0.7001, 0.7404], ["N", 0.9471, 0.9674, 0.6271], ["N", 0.3448, 0.7348, 0.677], ["N", 0.998, 0.7297, 0.9664], ["Y", 0.2967, 0.4177, 0.6429], ["Y", 0.8851, 0.5228, 0.9408], ["O", 0.0427, 0.5126, 0.6198], ["O", 0.5723, 0.2705, 0.9105], ["O", 0.3719, 0.6859, 0.7444], ["O", 0.313, 0.149, 0.9587], ["Hf", 0.0434, 0.7305, 0.7619], ["N", 0.7916, 0.6019, 0.9115], ["Y", 0.6226, 0.4752, 0.6501], ["O", 0.3518, 0.6057, 0.8033], ["Hf", 0.1809, 0.6781, 0.6459], ["O", 0.829, 0.1835, 0.9651], ["O", 0.5068, 0.9937, 0.9608], ["O", 0.7647, 0.1828, 0.7438], ["Hf", 0.5286, 0.7273, 0.7748], ["O", 0.3136, 0.638, 0.622], ["Y", 0.501, 0.8176, 0.9334], ["Y", 0.5176, 0.7445, 0.6465], ["O", 0.8264, 0.187, 0.672], ["O", 0.4571, 0.4955, 0.7573], ["Y", 0.7709, 0.5079, 0.8298], ["O", 0.0522, 0.9247, 0.6857], ["N", 0.224, 0.2498, 0.7943], ["O", 0.5255, 0.9886, 0.9039], ["O", 0.1454, 0.3291, 0.9586], ["Hf", 0.1271, 0.0875, 0.7633], ["Y", 0.791, 0.8486, 0.8189], ["Y", 0.1828, 0.6081, 0.7112], ["O", 0.6541, 0.8338, 0.9643], ["Hf", 0.81, 0.0322, 0.6437], ["O", 0.9772, 0.5666, 0.8559], ["Y", 0.837, 0.5182, 0.7054], ["Y", 0.3246, 0.0596, 0.8053], ["N", 0.079, 0.3565, 0.8471], ["Y", 0.9385, 0.7735, 0.6488], ["O", 0.413, 0.4531, 0.9129], ["O", 0.365, 0.1154, 0.6708], ["O", 0.9824, 0.6007, 0.7958], ["O", 0.7268, 0.2849, 0.8491]]}, "definitions": "The barrier for holes is the channel's valence edge less the insulator's, and that for electrons is the insulator's conduction edge less the channel's. By our own rule, the glass's valence edge passes over one filled level for every 20 anions, which in oxides usually puts it 0.2 to 0.7 eV under the highest, and with nitrogen can put it further. Its conduction edge passes over up to as many empty levels that are spread over fewer than ten atoms.", "run_times": ["r²SCAN and HSE06 on the channel's crystal (4 atoms): 11 s on 16 vCPUs (Intel Xeon).", "melt, quench and vibrations of the glass with PET-MAD, 6 runs (98 atoms): 739 to 2,068 s each on 4 vCPUs (AMD EPYC, Intel Xeon).", "r²SCAN relaxation of the glass in the DFT code, 6 runs (98 atoms): 296 to 1,064 s each on 16 vCPUs (AMD EPYC, Intel Xeon).", "levels of the glass in the DFT code, once with HSE06 and twice with dielectric-dependent PBE0, 6 runs (98 atoms): 230 to 785 s each on 16 vCPUs (AMD EPYC, Intel Xeon).", "melt and quench of the insulator on the channel with PET-MAD, 10 runs (283 atoms): 484 to 1,239 s each on 16 vCPUs (AMD EPYC, Intel Xeon).", "r²SCAN relaxation of the stack in the DFT code, 10 runs (373 atoms): 462 to 1,413 s each on 16 vCPUs (Intel Xeon)."]}